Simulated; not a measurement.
{"formula": "Fe3Ni4Pd", "space_group": "Pmma", "property": "magnetic ground state among collinear orders", "method": {"name": "r²SCAN", "program": "dft", "known_error": "On metals of V to Ni other than oxides and halides in our tests, it told rightly whether a magnet has a net moment or is an antiferromagnet in 82 of 96, made strong magnets' net moments 14% too large on average, and gave moments to 13 of 22 that have no magnetic order. Its competing phases and elements may have used any of our builds. Put on one zero, their energies agreed within 0.13 meV per atom in nine of ten, but about one magnetic run in fifty ended in another state."}, "notes": ["The moments are spins alone, and a site's is that within a sphere whose radius is about 0.4 of its atom's shortest bond.", "A label such as Fe1 counts that element's sites, in the structure's order.", "Moments that are too large can reverse the polarisation's sign, as they do in iron.", "r²SCAN puts the magnetic metals Cr, Fe and Co too low in energy beside many of their compounds, so one that has been made can seem unstable, most of all where that element is among its competing phases.", "In our tests r²SCAN made most magnetic metals' net moments too large, a few by over half. A weak moment can be several times too large, and even a large one may not be real."], "caution": "Some of these results are doubtful; see the notes after them.", "values": {"magnetic_order": "ferromagnetic", "kind_of_order_is_decided_in_this_method": true, "net_moment_μB_per_formula_unit": 11.98, "magnetisation_T": 1.5, "site_moments_μB": {"Fe1": 3.06, "Fe2": 3.04, "Fe3": 3.13, "Ni1": 0.75, "Ni2": 0.83, "Pd": 0.3}, "spin_polarisation_at_fermi_level_percent": -41, "list_of_orders": [{"order": "parallel spins", "energy_meV_per_magnetic_atom": 0}, {"order": "spins opposed in none of the Fe1–Fe2 pairs at 2.54 Å, half of the Fe2–Fe3 pairs at 2.56 Å, none of the Fe1–Fe2 pairs at 3.57 Å and none of the Fe3–Fe3 pairs at 4.36 Å", "energy_meV_per_magnetic_atom": 91}, {"order": "spins opposed in none of the Fe1–Fe2 pairs at 2.54 Å, half of the Fe2–Fe3 pairs at 2.56 Å, none of the Fe1–Fe2 pairs at 3.57 Å and all of the Fe3–Fe3 pairs at 4.36 Å", "energy_meV_per_magnetic_atom": 95}, {"order": "spins opposed in all of the Fe1–Fe2 pairs at 2.54 Å, none of the Fe2–Fe3 pairs at 2.56 Å, none of the Fe1–Fe2 pairs at 3.57 Å and all of the Fe3–Fe3 pairs at 4.36 Å", "energy_meV_per_magnetic_atom": 134}]}, "structure": {"cell": {"a": 8.28, "b": 5.124, "c": 4.389}, "sites": [["Fe", "2a", 0, 0, 0], ["Fe", "2e", 0.25, 0, 0.3359], ["Fe", "2f", 0.25, 0.5, 0.3433], ["Ni", "4h", 0, 0.2413, 0.5], ["Ni", "4k", 0.25, 0.249, 0.8285], ["Pd", "2b", 0, 0.5, 0]], "relaxed_in": "r²SCAN", "starting_structure": "a calculated one from the Alexandria database"}, "ground_state": {"method": "r²SCAN", "program": "dft", "energy_above_hull_meV_per_atom": 57}, "notes_on_the_results": {"notes": ["By their coarse meshes of k-points, the list's energies can be several meV off.", "The polarisation is averaged over about 0.1 eV, and is negative since it favours the minority spin.", "This is the lowest state found from 26 collinear starts. The list's distances and energies, per Fe or Ni atom, are from rougher runs with fewer k-points, on the structure relaxed from parallel spins. With the two compared states relaxed and with the full k-points, the best other state lies 85 meV per Fe or Ni atom higher. The list leaves out further states, from +113 up."]}}